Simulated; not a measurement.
{"material": "amorphous La₂Si₂O₇", "defect": "S in place of O", "method": "These results are calculated by density functional theory, in the hybrid HSE06 unless a key names another functional. The film is modelled by 6 periodic cells, with no surface, which were chosen from 8 for a low energy, a wide gap and few dangling bonds. First the learned potential PET-MAD-S 1.6 quenched them from the melt at about 70 K/ps, with springs to keep hot anions from pairing. r²SCAN then aged each by keeping whichever of over 100 local disturbances lowered it, and r²SCAN+rVV10 relaxed it to zero stress. Plain r²SCAN then relaxed its atoms once more. Each site is a random O atom of a cell. The film only relaxes about the defect, and isn't melted or annealed with it, so an impurity that was there during growth may be bonded otherwise. Our plane-wave PAW DFT code relaxed each charge at fixed volume and spin, first in r²SCAN (500 eV) from distorted starts and from the neighbouring charges' structures, and then in HSE06 (450 eV) from the best of those, at Γ. Spin–orbit coupling and zero-point motion are left out. Charged cells have Kumagai and Oba's correction, and vertical levels that of Gake et al., both in our own code, with the film's dielectric constants from perturbation theory in r²SCAN, at Γ in one to three of its cells.", "known_error": "In our tests, mostly on vacancies, H and main-group guests in oxides and nitrides, a site's thermodynamic level in HSE06 moved by 0.05 eV in VASP at the same structures (root mean square), by 0.2 in a cell four times as large, and by 0.2 with 60% more starts, which moved a mean of six sites by 0.1. Most hardly moved, and a few by 1 eV or more. Those starts moved HSE06's vertical levels by 0.4 eV, and formation energies in both HSE06 and r²SCAN by 0.2, apart from two sites in Si₃N₄. Where we compared them, HSE06's gaps of such cells lay from about 1.5 eV under measured ones (SiO₂ and AlN) to about 1 over (Nb₂O₅), so whether a level near an edge is in a real film's gap isn't settled.", "check_against_measurements": "In HSE06, eleven vertical levels in amorphous oxides were 0.9 eV from measured absorption, photoemission and detrapping energies (root mean square), which misses our bar of 0.6, though an absorption also has the attraction that these leave out. The error in a change was 1.2 eV, against 2.1 for predicting none. HSE06's thermodynamic levels in two silicate glasses failed against redox potentials in melts: under 80% of pairs were in order, and changes were worse than predicting none. A melt compensates each charge and these cells don't, and the errors follow the defect's charge, by about 1 eV for each unit.", "definitions": "A level is the Fermi level at which two relaxed charges are equal in energy, whatever barrier lies between them. A vertical level keeps the atoms of its first charge, and has no attraction between electron and hole. Each method's edges are its own highest filled and lowest empty levels of the same cell with nothing added. They can be tail states, and they and the film's own traps can lie on the miscoordinated atoms that a fast quench leaves. U is the level at which a charge gains an electron less that at which it loses one. It is given only at sites where every carrier is on or beside the defect, so its mean needn't be the difference of the mean levels. A carrier counts as spread if under about half of it lies in a sphere of 15 atoms' volume. So small a cell can't hold a shallow, hydrogen-like state. A state with no unpaired electron is spin-restricted. Each method has its own state of each charge, which is the lowest that it found, except that one with a spread carrier has to be 0.7 eV lower to count, and one with a carrier trapped elsewhere 0.5 eV. Charges that weren't tried can be lower, as the film itself can trap further carriers. A bond is any contact within 0.45 Å of the covalent radii's sum that no third atom bridges at over 80°. Formation energies have the Fermi level at the method's own valence edge, and exchange atoms with orthorhombic S₈ and O₂ molecules. They leave out what the glass itself gained, where undoing the defect shows a gain. An atom's spin or share is that in its Voronoi cell.", "charges_tried": ["+2", "+1", "0", "−1"], "site": "1 of 6", "place_angstrom": [10.27, 5.47, 3.82], "bonds_of_the_O_that_was_there_in_r2scan": "Si at 1.60, La at 2.51, La at 2.56 Å", "the_host_cells_atoms_by_number_of_bonds_in_r2scan": {"La": {"6": 1, "7": 9, "8": 8, "9": 2}, "O": {"2": 4, "3": 41, "4": 25}, "Si": {"4": 20}}, "structure_before_relaxing_made_from_the_r2scan_host": {"lattice_angstrom": [[11.653, -0.298, -0.091], [-0.302, 11.568, 0.179], [-0.093, 0.178, 11.72]], "positions_angstrom": {"La1": [3.05, 7.36, 1.51], "La2": [6.47, 0.7, 4.07], "La3": [3.47, 11.09, 6.94], "La4": [6.36, 5.7, 11.92], "La5": [8.95, 8.42, 9.09], "La6": [4.01, 3.7, 6.88], "La7": [3.03, 3.12, 10.58], "La8": [7.84, 4.84, 3.77], "La9": [9.63, 1.43, 6.59], "La10": [5.71, 7.01, 6.27], "La11": [9.17, 8.69, 0.76], "La12": [8.57, 8.97, 4.64], "La13": [1.83, 1.69, 4.44], "La14": [5.5, 8.92, 10.52], "La15": [0.8, 5.25, 5.15], "La16": [1.0, 9.19, 10.08], "La17": [8.25, 2.03, 0.75], "La18": [0.55, 9.43, 4.1], "La19": [9.4, 4.16, 9.6], "La20": [11.39, 0.55, 10.9], "O21": [3.84, 5.47, 2.42], "O22": [8.76, 4.33, 6.16], "O23": [4.44, 1.96, 8.68], "O24": [2.73, 4.1, 4.5], "O25": [10.22, 10.45, 3.8], "O26": [8.05, 2.73, 8.0], "O27": [0.82, 5.03, 11.79], "O28": [10.61, 6.12, 10.33], "O29": [3.31, 9.56, 11.32], "O30": [4.71, 10.83, 9.09], "O31": [1.0, 10.98, 5.93], "O32": [3.72, 4.87, 9.14], "O33": [5.69, 11.17, 6.44], "O34": [7.97, -0.02, 8.05], "O35": [0.23, 3.85, 2.39], "O36": [10.78, 2.97, 7.98], "O37": [6.52, 0.99, 10.16], "O38": [7.56, 9.22, 2.39], "O39": [1.23, 7.6, 6.42], "O40": [7.45, 6.61, 2.19], "O41": [8.63, 6.14, 8.18], "O42": [8.06, 11.12, 5.7], "O43": [10.46, 9.49, 10.63], "O44": [6.14, 7.95, 4.11], "O45": [10.28, 7.98, 2.83], "O46": [1.17, 2.32, 9.37], "O47": [5.41, 7.98, 1.34], "O48": [3.39, 6.13, 6.46], "O49": [8.51, 0.49, 2.81], "O50": [10.4, 10.99, 7.6], "O51": [1.55, 3.96, 7.16], "O52": [1.65, 11.4, 3.25], "O53": [1.45, 2.31, 0.5], "O54": [10.66, 6.03, 1.2], "O55": [1.34, 11.13, 11.65], "O56": [3.66, 11.09, 1.59], "O57": [4.09, 11.18, 4.22], "O58": [7.81, 4.11, 11.17], "O59": [0.66, 1.55, 6.87], "O60": [7.17, 2.53, 5.49], "O61": [6.12, 1.41, 1.72], "O62": [10.69, 6.03, 6.61], "O63": [3.95, 0.71, 10.83], "O64": [10.16, -0.5, 1.01], "O65": [0.85, 6.93, 3.27], "O66": [4.82, 3.41, 0.33], "O67": [7.3, 9.07, 7.2], "O68": [8.18, 6.73, 5.61], "O69": [11.04, 1.25, 2.76], "O70": [9.22, 3.16, 2.77], "O71": [10.53, 2.89, 11.73], "O72": [5.28, 4.91, 4.62], "O73": [1.35, 10.97, 8.48], "O74": [6.67, 3.88, 2.0], "O75": [4.08, 6.75, 11.0], "O76": [11.21, 8.07, 8.29], "O77": [10.62, 8.46, 5.73], "O78": [5.19, 7.18, 8.74], "O79": [3.65, 8.7, 6.68], "O80": [7.6, 7.63, 10.94], "O81": [2.58, 7.3, 8.74], "O82": [3.49, 1.66, 5.88], "O83": [9.09, 1.1, 10.24], "O84": [4.41, 2.93, 3.01], "O85": [7.55, 10.25, 10.46], "O86": [6.26, 4.59, 7.09], "O87": [11.2, 2.86, 4.73], "O88": [2.76, 9.1, 3.09], "O89": [0.98, 7.61, 11.83], "Si90": [9.04, 5.86, 6.67], "Si91": [5.41, 2.85, 1.72], "Si92": [0.38, 3.47, 0.78], "Si93": [0.31, 11.45, 7.35], "Si94": [5.01, 0.74, 9.56], "Si95": [6.53, 7.95, 2.53], "Si96": [10.01, -0.03, 2.56], "Si97": [7.11, 10.66, 6.96], "Si98": [7.39, 3.51, 6.77], "Si99": [7.89, 0.19, 9.69], "Si100": [11.33, 7.54, 6.81], "Si101": [3.9, 6.44, 9.42], "Si102": [0.68, 2.85, 7.93], "Si103": [2.75, 7.46, 7.09], "Si104": [-0.1, 6.41, 11.7], "Si105": [10.93, 6.48, 2.76], "Si106": [3.11, 10.69, 3.06], "Si107": [4.08, 4.46, 3.64], "Si108": [2.93, 11.05, 11.85], "Si109": [10.71, 2.8, 3.18], "S110": [10.27, 5.47, 3.82]}}, "gap_in_hse06_ev": 6.17, "gap_in_r2scan_ev": 4.92, "levels": [{"charges": "+2/+1", "above_valence_edge_in_hse06_ev": 2.73, "below_conduction_edge_in_hse06_ev": 3.44, "above_valence_edge_in_r2scan_ev": 1.83}, {"charges": "+1/0", "above_valence_edge_in_hse06_ev": 1.36, "below_conduction_edge_in_hse06_ev": 4.81, "above_valence_edge_in_r2scan_ev": 0.63}, {"charges": "0/−1", "above_valence_edge_in_hse06_ev": 5.86, "below_conduction_edge_in_hse06_ev": 0.3, "above_valence_edge_in_r2scan_ev": 4.95, "notes_on_hse06": ["Here the spin changes on the atoms beside the S, and hardly on the S itself."]}, {"charges": "+2/0", "above_valence_edge_in_hse06_ev": 2.04, "below_conduction_edge_in_hse06_ev": 4.12, "above_valence_edge_in_r2scan_ev": 1.23}], "vertical_levels": [{"from_charge": "+2", "to_charge": "+1", "above_valence_edge_in_hse06_ev": 5.39, "below_conduction_edge_in_hse06_ev": 0.78}, {"from_charge": "+1", "to_charge": "+2", "above_valence_edge_in_hse06_ev": -0.04, "below_conduction_edge_in_hse06_ev": 6.2, "notes_on_hse06": ["Here it lies within the valence band."]}, {"from_charge": "+1", "to_charge": "0", "above_valence_edge_in_hse06_ev": 3.68, "below_conduction_edge_in_hse06_ev": 2.49}, {"from_charge": "0", "to_charge": "+1", "above_valence_edge_in_hse06_ev": -0.15, "below_conduction_edge_in_hse06_ev": 6.32, "notes_on_hse06": ["Here it lies within the valence band."]}, {"from_charge": "−1", "to_charge": "0", "above_valence_edge_in_hse06_ev": 4.74, "below_conduction_edge_in_hse06_ev": 1.42}], "u_by_charge_in_hse06_ev": {"+1": -1.37, "0": 4.5}, "states_in_hse06": [{"charge": "+2", "unpaired_electrons": 0, "carriers": "on or beside the defect", "lowest_of_the_charges_tried_at_fermi_levels": "below 2.04 eV", "formation_energy_in_r2scan_ev": 1.06, "correction_included_in_hse06_ev": 0.63, "bonds_of_the_added_S": "O at 1.69, Si at 2.15, La at 2.86, La at 3.09 Å", "new_bonds_between_anions": ["O40–S110 at 1.68 Å"], "unpaired_electrons_tried_in_either_method": [0, 2], "starts": {"HSE06": 2, "r²SCAN": 18}, "largest_force_ev_per_angstrom": 0.017, "relaxed_positions_of_atoms_that_moved_over_0.15_angstrom": {"La1": [3.44, 7.33, 1.45], "La2": [6.39, 0.81, 4.15], "La3": [3.39, 10.97, 6.87], "La4": [6.64, 5.9, 11.4], "La5": [8.94, 8.76, 8.86], "La6": [3.93, 3.53, 6.92], "La8": [7.36, 4.51, 3.64], "La10": [5.68, 6.84, 6.32], "La11": [9.02, 9.18, 0.59], "La12": [8.56, 9.15, 4.89], "La13": [1.71, 1.61, 4.49], "La14": [5.53, 9.04, 10.08], "La15": [1.05, 5.34, 5.2], "La18": [0.55, 9.47, 3.84], "La19": [9.7, 4.09, 9.66], "O21": [3.13, 5.88, 3.22], "O22": [8.29, 4.98, 6.0], "O23": [4.35, 2.06, 8.75], "O24": [2.65, 3.81, 4.66], "O25": [10.09, 10.28, 3.54], "O26": [8.29, 3.05, 7.83], "O27": [1.29, 4.7, 11.98], "O28": [11.38, 5.68, 10.1], "O29": [3.51, 9.55, 11.26], "O30": [4.69, 10.97, 9.02], "O33": [5.56, 11.72, 6.59], "O34": [7.98, 0.31, 8.08], "O35": [0.33, 3.55, 2.52], "O36": [10.83, 2.75, 8.07], "O37": [6.48, 1.17, 10.15], "O38": [7.63, 9.22, 2.64], "O40": [8.05, 6.73, 2.07], "O41": [8.83, 5.96, 8.51], "O42": [7.84, 11.2, 5.81], "O43": [10.43, 9.71, 10.53], "O44": [6.51, 7.37, 4.1], "O45": [11.04, 8.29, 1.61], "O46": [1.29, 2.19, 9.37], "O47": [5.78, 7.77, 1.37], "O49": [8.33, 0.49, 2.84], "O50": [10.28, 10.84, 7.37], "O52": [1.88, 11.4, 3.32], "O53": [1.48, 2.0, 0.59], "O54": [11.07, 5.67, 0.99], "O55": [1.42, 10.97, 11.62], "O57": [4.36, 10.88, 4.15], "O58": [8.06, 4.2, 11.33], "O60": [7.31, 2.73, 5.43], "O61": [6.44, 2.53, 2.33], "O64": [10.1, -0.04, 1.05], "O65": [0.4, 6.93, 3.49], "O66": [5.17, 3.27, 0.04], "O67": [6.82, 9.47, 7.65], "O68": [8.3, 7.5, 6.56], "O69": [10.77, 1.22, 3.41], "O70": [9.26, 3.31, 2.71], "O71": [10.7, 2.88, 11.79], "O72": [5.13, 4.64, 4.59], "O73": [1.24, 10.78, 8.4], "O74": [5.94, 4.98, 1.81], "O75": [4.27, 6.74, 10.97], "O77": [10.77, 8.48, 5.52], "O78": [5.28, 6.99, 8.7], "O79": [3.79, 8.57, 6.67], "O80": [7.73, 7.91, 10.75], "O82": [3.47, 1.47, 5.8], "O83": [9.09, 1.3, 10.28], "O84": [3.94, 3.41, 2.47], "O85": [7.53, 10.49, 10.48], "O86": [6.07, 4.53, 7.17], "O87": [11.02, 3.3, 4.84], "O88": [2.78, 9.04, 2.93], "O89": [1.42, 7.34, 11.76], "Si90": [9.02, 6.11, 6.94], "Si91": [5.33, 3.48, 1.6], "Si92": [0.54, 3.25, 0.92], "Si93": [0.22, 11.29, 7.25], "Si95": [6.8, 7.85, 2.59], "Si96": [9.87, 0.05, 2.66], "Si97": [6.87, 10.99, 7.13], "Si98": [7.39, 3.74, 6.73], "Si99": [7.88, 0.44, 9.72], "Si102": [0.73, 2.7, 7.95], "Si104": [0.45, 6.08, 11.59], "Si105": [11.09, 6.79, 2.14], "Si106": [3.27, 10.59, 3.02], "Si107": [3.78, 4.51, 3.7], "Si109": [10.66, 2.87, 3.34], "S110": [9.25, 6.62, 3.25]}}, {"charge": "+1", "unpaired_electrons": 1, "carriers": "on or beside the defect", "formation_energy_in_r2scan_ev": 2.88, "correction_included_in_hse06_ev": 0.18, "bonds_of_the_added_S": "Si at 2.12, La at 2.83, La at 3.04 Å", "atoms_with_most_spin": [{"atom": "S110", "spin": 0.64}, {"atom": "O40", "spin": 0.24, "from_the_added_atom_angstrom": 2.4, "bonds": "Si at 1.67, La at 2.48, La at 2.72, La at 2.93 Å"}], "unpaired_electrons_tried_in_either_method": [1], "starts": {"HSE06": 1, "r²SCAN": 18}, "largest_force_ev_per_angstrom": 0.023, "relaxed_positions_of_atoms_that_moved_over_0.15_angstrom": {"La1": [3.41, 7.31, 1.47], "La2": [6.4, 0.86, 4.16], "La4": [6.69, 5.97, 11.51], "La5": [8.96, 8.87, 8.86], "La6": [3.89, 3.54, 6.94], "La8": [7.37, 4.64, 3.55], "La10": [5.67, 6.77, 6.27], "La11": [9.02, 9.09, 0.62], "La12": [8.55, 9.09, 4.84], "La14": [5.53, 9.04, 10.06], "La15": [1.02, 5.37, 5.19], "La18": [0.56, 9.48, 3.86], "La19": [9.63, 4.06, 9.67], "O21": [3.15, 5.83, 3.2], "O22": [8.21, 5.05, 6.01], "O23": [4.29, 2.06, 8.74], "O24": [2.64, 3.84, 4.71], "O25": [10.1, 10.29, 3.58], "O26": [8.29, 3.05, 7.78], "O27": [1.27, 4.71, 12.01], "O28": [11.31, 5.62, 10.14], "O29": [3.47, 9.56, 11.22], "O30": [4.65, 10.98, 9.01], "O33": [5.58, 11.77, 6.61], "O34": [8.02, 0.31, 8.09], "O35": [0.32, 3.56, 2.55], "O36": [10.8, 2.74, 8.07], "O37": [6.45, 1.19, 10.11], "O38": [7.66, 9.15, 2.63], "O40": [7.89, 6.67, 1.83], "O41": [8.79, 5.93, 8.53], "O42": [7.84, 11.16, 5.82], "O43": [10.44, 9.73, 10.55], "O44": [6.54, 7.29, 4.06], "O45": [11.0, 8.29, 1.69], "O46": [1.24, 2.18, 9.39], "O47": [5.67, 7.87, 1.41], "O49": [8.33, 0.47, 2.86], "O50": [10.32, 10.88, 7.42], "O52": [1.9, 11.39, 3.31], "O53": [1.46, 2.0, 0.62], "O54": [11.06, 5.7, 1.04], "O55": [1.4, 10.99, 11.65], "O56": [3.8, 11.04, 1.55], "O57": [4.38, 10.91, 4.16], "O58": [8.01, 4.17, 11.36], "O60": [7.34, 2.76, 5.39], "O61": [6.46, 2.55, 2.34], "O64": [10.09, -0.06, 1.07], "O65": [0.63, 6.99, 3.41], "O66": [5.06, 3.16, 0.1], "O67": [6.78, 9.5, 7.7], "O68": [8.3, 7.55, 6.61], "O69": [10.77, 1.22, 3.42], "O70": [9.25, 3.3, 2.72], "O71": [10.68, 2.88, 11.82], "O72": [5.14, 4.65, 4.64], "O73": [1.28, 10.79, 8.38], "O74": [5.77, 4.97, 1.83], "O75": [4.31, 6.78, 10.95], "O77": [10.79, 8.53, 5.58], "O78": [5.26, 7.0, 8.64], "O79": [3.77, 8.58, 6.64], "O80": [7.71, 7.95, 10.69], "O82": [3.48, 1.49, 5.77], "O83": [9.07, 1.34, 10.3], "O84": [3.94, 3.28, 2.6], "O85": [7.51, 10.53, 10.5], "O86": [6.04, 4.49, 7.18], "O87": [11.01, 3.3, 4.86], "O88": [2.81, 9.04, 2.96], "O89": [1.39, 7.34, 11.72], "Si90": [8.99, 6.14, 6.97], "Si91": [5.27, 3.43, 1.64], "Si92": [0.53, 3.26, 0.94], "Si93": [0.25, 11.33, 7.25], "Si95": [6.83, 7.76, 2.51], "Si96": [9.86, 0.04, 2.68], "Si97": [6.87, 11.0, 7.14], "Si98": [7.37, 3.75, 6.69], "Si99": [7.86, 0.46, 9.72], "Si104": [0.4, 6.08, 11.61], "Si105": [11.1, 6.78, 2.23], "Si106": [3.29, 10.59, 3.02], "Si107": [3.79, 4.49, 3.74], "Si109": [10.64, 2.87, 3.36], "S110": [9.51, 6.5, 3.59]}}, {"charge": "0", "unpaired_electrons": 0, "lowest_of_the_charges_tried_at_fermi_levels": "above 2.04 eV and below 5.86 eV", "formation_energy_in_r2scan_ev": 3.51, "bonds_of_the_added_S": "Si at 2.07, La at 2.90, La at 3.16, La at 3.17, La at 3.42 Å", "other_minima": [{"uncorrected_energy_over_this_in_hse06_ev": 0.36, "unpaired_electrons": 0}], "unpaired_electrons_tried_in_either_method": [0], "starts": {"HSE06": 2, "r²SCAN": 13}, "largest_force_ev_per_angstrom": 0.034, "relaxed_positions_of_atoms_that_moved_over_0.15_angstrom": {"La8": [7.69, 4.76, 3.81], "La11": [9.31, 8.96, 0.82], "La12": [8.46, 8.91, 4.78], "La15": [0.96, 5.37, 5.2], "La20": [11.4, 0.54, 10.72], "O25": [10.05, 10.1, 3.43], "O27": [1.19, 4.66, 11.8], "O28": [11.11, 5.57, 10.04], "O35": [0.34, 3.45, 2.38], "O38": [7.67, 9.03, 2.48], "O40": [7.18, 6.44, 2.26], "O41": [8.66, 6.09, 8.33], "O45": [11.37, 8.18, 1.75], "O47": [5.41, 8.13, 1.38], "O53": [1.46, 1.98, 0.44], "O54": [11.05, 5.68, 0.94], "O64": [10.14, -0.13, 1.02], "O65": [1.21, 6.64, 3.03], "O68": [8.05, 6.76, 5.83], "O69": [10.89, 1.07, 3.37], "O75": [4.25, 6.77, 11.0], "O77": [10.59, 8.62, 5.84], "O87": [11.3, 3.12, 4.77], "O89": [1.33, 7.26, 11.52], "Si92": [0.49, 3.2, 0.77], "Si104": [0.31, 6.02, 11.45], "Si105": [11.44, 6.62, 2.19], "S110": [10.08, 6.4, 3.74]}}, {"charge": "−1", "unpaired_electrons": 1, "carriers": "on or beside the defect", "lowest_of_the_charges_tried_at_fermi_levels": "above 5.86 eV", "formation_energy_in_r2scan_ev": 8.46, "correction_included_in_hse06_ev": 0.04, "bonds_of_the_added_S": "Si at 2.09, La at 2.91, La at 3.10, La at 3.15, La at 3.36 Å", "atoms_with_most_spin": [{"atom": "La15", "spin": 0.31, "from_the_added_atom_angstrom": 3.1, "bonds": "O at 2.39, O at 2.49, O at 2.53, O at 2.65, O at 2.69, O at 2.78, O at 2.85, S at 3.10 Å"}, {"atom": "La18", "spin": 0.25, "from_the_added_atom_angstrom": 3.4, "bonds": "O at 2.41, O at 2.45, O at 2.46, O at 2.47, O at 2.49, O at 2.56, S at 3.36 Å"}], "unpaired_electrons_tried_in_either_method": [1], "starts": {"HSE06": 1, "r²SCAN": 13}, "largest_force_ev_per_angstrom": 0.027, "relaxed_positions_of_atoms_that_moved_over_0.15_angstrom": {"La5": [8.79, 8.49, 9.16], "La8": [7.71, 4.77, 3.81], "La11": [9.37, 8.91, 0.88], "La12": [8.46, 8.9, 4.77], "La15": [0.93, 5.51, 5.1], "La19": [9.41, 4.0, 9.56], "La20": [11.38, 0.53, 10.7], "O21": [4.07, 5.48, 2.37], "O25": [10.01, 10.07, 3.38], "O27": [1.16, 4.65, 11.83], "O28": [11.17, 5.43, 9.93], "O35": [0.32, 3.39, 2.39], "O38": [7.67, 9.02, 2.46], "O39": [1.2, 7.73, 6.75], "O40": [7.15, 6.45, 2.27], "O45": [11.49, 8.16, 1.72], "O47": [5.39, 8.15, 1.39], "O50": [10.44, 11.15, 7.63], "O53": [1.44, 1.96, 0.42], "O54": [10.93, 5.75, 0.77], "O64": [10.15, -0.12, 1.01], "O65": [1.22, 6.34, 2.72], "O68": [8.06, 6.75, 5.81], "O69": [10.84, 1.05, 3.41], "O75": [4.3, 6.74, 11.04], "O76": [11.01, 8.06, 8.42], "O77": [10.58, 8.64, 5.89], "O80": [7.71, 7.72, 11.06], "O81": [2.73, 7.33, 8.86], "O87": [11.23, 3.13, 4.77], "O89": [1.31, 7.22, 11.43], "Si92": [0.47, 3.18, 0.77], "Si100": [11.25, 7.62, 6.92], "Si104": [0.28, 5.99, 11.37], "Si105": [11.46, 6.58, 2.09], "Si109": [10.74, 2.71, 3.31], "S110": [10.09, 6.45, 3.65]}}]}